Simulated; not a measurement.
{"formula": "Sc8IrZn2", "space_group": "C2/m", "property": "plasma frequency and Fermi velocity", "method": {"name": "r²SCAN", "program": "The DFT code and BoltzTraP2 26.3.1", "known_error": "In our tests on 28 metals, its plasma frequencies missed the measured ones by 13% in the median and were mostly too high, most of all in the magnets Fe and FeSn, at 1.7 and 2.6 times the measured."}, "notes": ["BoltzTraP2 interpolated the bands from 684 irreducible k-points. The sums over the Fermi surface are at 300 K, without spin–orbit coupling. The plasma frequency is Drude's, unscreened. All electrons are taken to have one mean free path λ, which isn't calculated. Correlations that make electrons heavier are left out.", "These are the figures of the magnetic order that is given, and can change much with that order."], "caution": "The crystal's structure or ground state is in some doubt; see the notes after the results.", "structure": {"cell": {"a": 16.078, "b": 4.808, "c": 6.357, "beta": 110.28}, "sites": [["Sc", "4i", 0.0919, 0, 0.44], ["Sc", "4i", 0.1624, 0, 0.9671], ["Sc", "4i", 0.3044, 0, 0.7002], ["Sc", "4i", 0.4771, 0, 0.215], ["Ir", "2a", 0, 0, 0], ["Zn", "4i", 0.3213, 0, 0.2973]], "relaxed_in": "r²SCAN", "starting_structure": "a calculated one from the Alexandria database"}, "values": {"plasma_frequency_eV": 1.9, "rms_fermi_velocity_1e5_m_per_s": 2.22, "resistivity_times_mean_free_path_1e-16_ohm_m2": 31.8, "lowest_plasma_frequency_eV": 1.67, "highest_plasma_frequency_eV": 2.06, "resistivity_times_mean_free_path_along_best_axis_1e-16_ohm_m2": 28.6, "resistivity_times_mean_free_path_along_worst_axis_1e-16_ohm_m2": 40.3, "spin_polarisation_of_current_percent": 17}, "ground_state": {"method": "r²SCAN", "program": "dft", "energy_above_hull_meV_per_atom": 39, "magnetic_order": "ferromagnetic", "kind_of_order_is_decided_in_this_method": false}, "notes_on_the_results": {"notes": ["The plasma frequency is 2.06 eV at 17° from c, 1.95 along b and 1.67 at 17° from the normal to the bc plane, with a root mean square of 1.90.", "The resistivity times λ is 28.6 × 10⁻¹⁶ Ω m² at 21° from c, 28.9 along b and 40.3 at 18° from [101], with a harmonic mean of 31.8.", "The mean plasma frequency is 1.45 eV for the majority spin and 1.23 eV for the minority spin, which add in squares. In these sums the two spins have 0.33 and 0.26 states per eV and atom, with root-mean-square velocities of 2.27 and 2.15 × 10⁵ m/s. With one relaxation time, the current's spin polarisation is 17%, in favour of the majority spin.", "The remaining notes are on the crystal's structure and ground state.", "The magnetic order is undecided, since the lowest states are too close to rank with confidence. DFT often gives a metal weak moments that the real one lacks, so this one's may not be real."]}, "run_times": {"this_property": ["r²SCAN single point with band energies, 5 runs (11 atoms, 384 k-points, spin-polarised): from 37 s (bands at 320 k-points) to 1.8 min (bands at 684 k-points) on 16 vCPUs, summing to 5.5 min.", "BoltzTraP2, band interpolation and Boltzmann transport, 3 runs (11 atoms, 13 bands): from 7 s (94 irreducible k-points) to 9 s (684 irreducible k-points) on 4 vCPUs (AMD EPYC), summing to 23 s.", "Together these used 89 vCPU-minutes."]}}